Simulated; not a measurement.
{"formula": "HfZrRhCu", "space_group": "Amm2", "property": "relaxed structure and formation energy", "method": {"name": "r²SCAN", "program": "dft", "known_error": "On alloys and other crystals with few anions or none in our tests, it missed measured formation enthalpies by 0.05 eV per atom and volumes by 1.5% on average. Its competing phases and elements may have used any of our builds. Put on one zero, their energies agreed within 0.13 meV per atom in nine of ten, but about one magnetic run in fifty ended in another state."}, "notes": ["A learned potential took the relaxation's first steps, and DFT finished it. No distortion of lower symmetry was looked for, except any that an order of spins or orbitals brings, so the crystal may be unstable against one.", "The values with spin–orbit coupling rest on a further run, with no atom moved. All the others leave it out.", "The hull is built from a list of measured and predicted phases of these elements, in the same method. Most of those were relaxed by a learned potential and then loosely by DFT, which in a few left the potential's cell as it was.", "In our tests the cohesive energies of 22 transition metals missed by 0.4 eV per atom on average, and a compound carries its elements' errors in proportion.", "The states at the Fermi level are averaged over about 0.1 eV.", "The formation energy is relative to hcp Hf, ω-Zr (lower in r²SCAN than its usual form), fcc Rh and fcc Cu.", "Our list of phases has no other structure of this formula, so none was compared."], "values": {"formation_energy_eV_per_atom": -0.521, "energy_above_hull_meV_per_atom": 34, "cohesive_energy_eV_per_atom": 5.87, "band_gap_eV": 0.0, "states_at_fermi_level_per_eV_per_atom": 0.82, "unenhanced_sommerfeld_coefficient_mJ_per_K2_per_mol_of_atoms": 1.94, "density_g_per_cm3": 10.29, "volume_Å3_per_atom": 17.6, "magnetic_order": "none", "formation_energy_with_spin_orbit_eV_per_atom": -0.524, "band_gap_with_spin_orbit_eV": 0.0, "states_at_fermi_level_with_spin_orbit_per_eV_per_atom": 0.8, "dimensions_of_bonding": 3, "is_polar": true, "nearest_neighbours_Å": {"Zr–Rh": 2.72, "Hf–Rh": 2.74, "Rh–Cu": 2.74}, "neighbours": {"Hf": "4 Rh at 2.74 Å, 3 Cu (1 at 2.79 and 2 at 2.81 Å), 2 Hf at 3.26 Å and 4 Zr at 3.45 Å", "Zr": "3 Rh (1 at 2.72 and 2 at 2.86 Å), 4 Cu at 2.75 Å, 2 Zr at 3.26 Å and 4 Hf at 3.45 Å", "Rh": "3 Zr (1 at 2.72 and 2 at 2.86 Å), 4 Hf at 2.74 Å, 2 Cu at 2.74 Å and 2 Rh at 3.26 Å", "Cu": "2 Rh at 2.74 Å, 4 Zr at 2.75 Å, 3 Hf (1 at 2.79 and 2 at 2.81 Å) and 2 Cu at 3.26 Å"}, "lowest_mixture_of_other_formulas": [{"formula": "HfRh", "space_group": "Cmcm", "share_of_atoms": 0.5, "formation_energy_eV_per_atom": -0.946, "structure_is_by_analogy": true}, {"formula": "Zr7Cu10", "space_group": "Cmce", "share_of_atoms": 0.327, "formation_energy_eV_per_atom": -0.183, "structure_is_from": "the Materials Project"}, {"formula": "Zr2Cu", "space_group": "I4/mmm", "share_of_atoms": 0.173, "formation_energy_eV_per_atom": -0.128, "structure_is_from": "the Materials Project"}], "energy_above_that_mixture_meV_per_atom": 34}, "structure": {"cell": {"a": 4.255, "b": 3.262, "c": 10.146}, "sites": [["Hf", "2a", 0, 0, 0], ["Zr", "2b", 0.5, 0, 0.2865], ["Rh", "2b", 0.5, 0, 0.5547], ["Cu", "2a", 0, 0, 0.7255]], "relaxed_in": "r²SCAN", "before_relaxation": {"source": "a calculated one from the Alexandria database", "space_group": "Amm2", "cell": {"a": 4.288, "b": 3.282, "c": 10.2}, "sites": [["Hf", "2a", 0, 0, 0], ["Zr", "2b", 0.5, 0, 0.2892], ["Rh", "2b", 0.5, 0, 0.5554], ["Cu", "2a", 0, 0, 0.7256]]}}, "notes_on_the_results": {"notes": ["No lower state came from starting with parallel or opposed spins."]}, "run_times": {"relaxation_and_ground_state": ["The learned potential PET-MAD, first guess at the structure, which DFT may not use (4 atoms): 12 s on 4 vCPUs (AMD EPYC).", "r²SCAN single point, 10 runs: from 7 s (4 atoms, 144 k-points, spin-polarised) to 42 s (8 atoms, 240 k-points, spin-polarised, light settings) on 4 vCPUs (AMD EPYC), summing to 3.6 min.", "r²SCAN single point (8 atoms, 270 k-points, spin-polarised, light settings): 15 s on 16 vCPUs (AMD EPYC).", "r²SCAN relaxation (4 atoms, 540 k-points, 7 steps): 27 s on 4 vCPUs (AMD EPYC).", "r²SCAN relaxation (4 atoms, 3,000 k-points, 7 steps): 33 s on 16 vCPUs (AMD EPYC).", "r²SCAN single point with band energies (4 atoms, 576 k-points, bands at 490 k-points): 29 s on 4 vCPUs (AMD EPYC).", "r²SCAN single point with density of states (4 atoms, 1,944 k-points): 32 s on 4 vCPUs (AMD EPYC).", "r²SCAN+SOC single point with density of states (4 atoms, 1,944 k-points): 31 s on 16 vCPUs (AMD EPYC).", "Together these used 42 vCPU-minutes."]}}